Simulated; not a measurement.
{"formula": "K2PbO3", "space_group": "P6_3/mcm", "property": "elastic stiffness", "method": {"name": "r²SCAN, from the stresses under strains of about 1% with the atoms relaxed, at 0 K", "program": "dft", "known_error": "In our tests of r²SCAN on semiconductors and insulators without moments, the bulk modulus was typically 6% from the measured one (167 crystals), and the shear modulus 4%, mostly too high (57)."}, "notes": ["The constants are the independent ones, in Voigt's notation, with x along a and y in the plane of a and b.", "The first three moduli are a polycrystal's, as Hill's means of Reuss's and Voigt's bounds, and they give the sound speeds and the Debye temperature. The hydrostatic bulk modulus is a single crystal's, in the limit of zero pressure. The minimum conductivity is Cahill's estimate of what vibrations alone would carry in the same solid fully disordered, at high temperature, and isn't the crystal's.", "An elastically stable crystal can still have unstable vibrations.", "The values leave out spin–orbit coupling.", "The remaining notes are on the crystal's structure and ground state.", "The measured crystal that matches it was made under high pressure, and may be only metastable at normal pressure.", "The gap in r²SCAN is typically 20 to 30% too narrow, by our tests."], "caution": "The crystal's structure or ground state is in some doubt; see the notes after the results.", "values": {"bulk_modulus_GPa": 68.7, "shear_modulus_GPa": 33.5, "young_modulus_GPa": 86.6, "poisson_ratio": 0.29, "elastically_stable": true, "elastic_constants_GPa": {"C11": 141, "C12": 56.9, "C13": 27.9, "C33": 120, "C44": 21.1}, "density_g_per_cm3": 5.7, "hydrostatic_bulk_modulus_GPa": 67.9, "bulk_modulus_bounds_GPa": [67.9, 69.6], "shear_modulus_bounds_GPa": [31.0, 36.0], "universal_anisotropy_index": 0.83, "bulk_over_shear_modulus": 2.05, "young_moduli_along_x_y_z_GPa": [115, 115, 112], "linear_compressibilities_along_x_y_z_per_TPa": [4.15, 4.15, 6.42], "longitudinal_sound_speed_km_per_s": 4.46, "transverse_sound_speed_km_per_s": 2.43, "mean_sound_speed_km_per_s": 2.71, "debye_temperature_K": 319, "minimum_lattice_thermal_conductivity_W_per_m_K": 0.81}, "structure": {"cell": {"a": 6.014, "c": 12.405}, "sites": [["K", "2b", 0, 0, 0], ["K", "6g", 0.3113, 0, 0.25], ["Pb", "4d", "1/3", "2/3", 0], ["O", "12k", 0.3867, 0, 0.6001]], "relaxed_in": "r²SCAN", "starting_structure": "a measured one from the Crystallography Open Database"}, "ground_state": {"method": "r²SCAN", "program": "dft", "energy_above_hull_meV_per_atom": 0, "magnetic_order": "none"}, "notes_on_the_results": {"notes": ["The remaining notes are on the crystal's structure and ground state.", "Learned potentials relaxed some other structures of this formula and put them higher, and DFT didn't calculate them, so one may still be lower."]}, "run_times": {"this_property": ["r²SCAN relaxation in a fixed cell for the elastic constants, 5 runs (24 atoms, 75 k-points): from 8 s (1 step) to 34 s (4 steps) on 16 vCPUs (AMD EPYC), summing to 2.0 min."]}}